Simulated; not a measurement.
{"formula": "KSrFeCmO6", "space_group": "F-43m", "property": "magnetic ground state among collinear orders", "method": {"name": "r²SCAN+U (U = 2.5 eV on Fe)", "program": "dft", "known_error": "On oxides and halides with a U in our tests, it told rightly whether a magnet has a net moment or is an antiferromagnet in 158 of 184, missed measured ordered moments by 0.3 μB on average, and gave an order to 10 of 11 that really have none."}, "notes": ["The moments are spins alone, and a site's is that within a sphere whose radius is about 0.4 of its atom's shortest bond.", "The values with spin–orbit coupling rest on a further run, with no atom moved and the spins started along c. All the others leave it out.", "The polarisation is averaged over about 0.1 eV.", "Nearly all the compounds of Cm from which the hull is built are copies of like elements' compounds, so a missing competing phase is likelier than usual.", "The fillings of the 5f orbitals in these states weren't compared, so some of the difference between them may not be a coupling of the spins.", "The ground state's two gaps alone don't show whether spin–orbit coupling has inverted the bands."], "caution": "Some of these results are doubtful; see the notes after them.", "values": {"magnetic_order": "ferromagnetic", "kind_of_order_is_decided_in_this_method": true, "net_moment_μB_per_formula_unit": 9.0, "magnetisation_T": 0.79, "site_moments_μB": {"Fe": 3.65, "Cm": 4.85, "O": -0.07}, "spin_polarisation_at_fermi_level_percent": 100, "whole_band_gap_of_the_insulating_spin_eV": 2.39, "with_spin_orbit": {"sizes_of_spin_moments_μB": {"Fe": 3.67, "Cm": 4.57}, "net_spin_moment_μB_per_formula_unit": 8.85}, "without_it_on_the_same_k_points": {"sizes_of_spin_moments_μB": {"Fe": 3.65, "Cm": 4.85}, "net_spin_moment_μB_per_formula_unit": 9.0}, "list_of_orders": [{"order": "parallel spins", "energy_meV_per_magnetic_atom": 0}, {"order": "spins opposed in 1/6 of the Cm–Fe pairs at 4.04 Å", "energy_meV_per_magnetic_atom": 67}, {"order": "spins opposed in 1/3 of the Cm–Fe pairs at 4.04 Å", "energy_meV_per_magnetic_atom": 153}, {"order": "spins opposed in half of the Cm–Fe pairs at 4.04 Å", "energy_meV_per_magnetic_atom": 218}, {"order": "Cm opposed to Fe (spins opposed in all of the Cm–Fe pairs at 4.04 Å)", "energy_meV_per_magnetic_atom": 587}]}, "structure": {"cell": {"a": 8.088}, "sites": [["K", "4a", 0, 0, 0], ["Sr", "4b", 0.5, 0.5, 0.5], ["Fe", "4c", 0.25, 0.25, 0.25], ["Cm", "4d", 0.75, 0.75, 0.75], ["O", "24g", 0.0085, 0.25, 0.25]], "relaxed_in": "r²SCAN+U (U = 2.5 eV on Fe)", "starting_structure": "a guess, made by putting other elements into another crystal's structure, with its cell estimated from like compounds, by learned potentials and a fit to DFT's volumes"}, "ground_state": {"method": "r²SCAN+U", "program": "dft", "energy_above_hull_meV_per_atom": 78}, "notes_on_the_results": {"notes": ["By their coarse meshes of k-points, the list's energies can be several meV off.", "The pairs that O bridges at over 140° are Cm–O–Fe at 4.04 Å (180°).", "This is the lowest state found from seven collinear starts. The list's distances and energies, per Fe or Cm atom, are from rougher runs with fewer k-points, on the structure relaxed from parallel spins. With the two compared states relaxed and with the full k-points, the best other state of short period (spins opposed in 1/3 of the pairs at 4.04 Å) lies 147 meV per Fe or Cm atom higher. An order that turns over less often, as with two layers up and two down, or unevenly, as with one spin in four, lies closer to parallel spins, at +65 meV per Fe or Cm atom with the full k-points, but isn't counted as the best other state. The list leaves out further states, from +365 up.", "The Fe ions lie on a symmetry axis and, by a rough count from the net moment, may have their d level partly filled, and no run started from a Jahn–Teller distortion that alternates from ion to ion. So r²SCAN+U could have missed a gap that needs such a distortion, or an order of the orbitals or charges.", "The electrons with a U may settle in several states, and this is the lowest that a search found in this cell.", "It is a half-metal, with its gap in the minority spin.", "The crystal comes out as a metal with its U, which suits insulators: a U favours moments, and an order of charges or orbitals that would open a gap can be missed."]}}